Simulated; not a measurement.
{"formula": "VOF3", "space_group": "P2_1/c", "property": "effective masses", "method": {"name": "r²SCAN+rVV10 without spin–orbit coupling or phonons, as the bare bands' conductivity masses, averaged over each edge's carriers at 300 K", "program": "The DFT code and BoltzTraP2 26.3.1"}, "notes": ["The layers lie in the bc plane.", "A carrier's mass is the harmonic mean over directions.", "The distance to the next band is the least at one k-point, among the states within 0.1 eV of the edge.", "A density-of-states mass gives the effective density of states at 300 K, and can lie under the conductivity mass where a band isn't parabolic.", "Values are capped at 50 mₑ. A heavier mass is only rough, and the interpolation's noise can make it far too light.", "Coordinates of k are in the reciprocal axes of the conventional cell.", "The remaining notes are on the crystal's structure and ground state.", "In our tests on thirteen oxides of pentavalent V, the gap in r²SCAN was from 13% narrower than the measured one to 30% wider, and more often wider."], "caution": "Some of these results are doubtful; see the notes after them.", "values": {"electron_mass_mₑ": 36, "electron_masses_by_direction_mₑ": {"at 42° from c": 17, "along b": "over 50", "at 42° from the normal to the bc plane": "over 50"}, "electron_mass_within_layers_mₑ": 39, "electron_density_of_states_mass_mₑ": 25, "effective_density_of_conduction_states_at_300_K_per_cm3": 3.1e+21, "conduction_bottom_at": "zone-boundary point k = (0.5, 0, 0)", "distance_to_the_next_conduction_band_eV": 0.0, "hole_mass_mₑ": 18, "hole_masses_by_direction_mₑ": {"along b": 13, "at 19° from a": 18, "at 19° from the normal to the ab plane": 29}, "hole_mass_within_layers_mₑ": 18, "hole_density_of_states_mass_mₑ": 19, "effective_density_of_valence_states_at_300_K_per_cm3": 2.1e+21, "valence_top_at": "near k = (0.5, 0.39, 0)", "distance_to_the_next_valence_band_eV": 0.0}, "structure": {"cell": {"a": 5.484, "b": 4.991, "c": 9.255, "beta": 91.19}, "sites": [["V", "4e", 0.1745, 0.0836, 0.3758], ["O", "4e", 0.3029, 0.1664, 0.9406], ["F", "4e", 0.0478, 0.2066, 0.2102], ["F", "4e", 0.1537, 0.6365, 0.0458], ["F", "4e", 0.4105, 0.6105, 0.8146]], "relaxed_in": "r²SCAN+rVV10", "starting_structure": "a measured one from the Crystallography Open Database"}, "ground_state": {"method": "r²SCAN+rVV10", "program": "dft", "energy_above_hull_meV_per_atom": 0, "magnetic_order": "none"}, "notes_on_the_results": {"notes": ["Electrons, whose edge lies at the zone-boundary point k = (0.5, 0, 0): 17.2 mₑ at 42° from c, 69 along b and 100 at 42° from the normal to the bc plane, with a harmonic mean of 36.4. Within the layers the mass runs from 27.3 mₑ along c to 69 along b, with a harmonic mean of 39.0, or 35.3 with the heavier counted as 50. Their density-of-states mass, with all bands and valleys, is 24.8 mₑ. At the edge's own wavevector, the next band lies 0.12 eV higher. Among the states within 0.1 eV of the edge, that vertical distance falls to zero.", "A check of the slopes at some points suggests that the interpolation makes the electrons about 10% too heavy."], "on_the_method": {"known_error": "We have no test on bands as narrow as its electrons' and holes', whose masses depend strongly on the functional, and whose real carriers often hop as small polarons."}}, "run_times": {"this_property": ["r²SCAN+rVV10 single point with band energies, 5 runs (20 atoms, 36 k-points): from 14 s (bands at 67 k-points) to 40 s (bands at 299 k-points) on 16 vCPUs, summing to 2.0 min.", "r²SCAN+rVV10 single point with band energies (20 atoms, 36 k-points, bands at 2 k-points): 19 s on 4 vCPUs (Intel Xeon).", "BoltzTraP2, band interpolation and Boltzmann transport (20 atoms, 12 bands, 375 irreducible k-points): 10 s on 4 vCPUs (Intel Xeon).", "Together these used 34 vCPU-minutes."]}}